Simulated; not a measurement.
{"formula": "MnSn2", "space_group": "I4/mcm", "property": "an error bar on a formation energy", "method": {"name": "BEEF-vdW's ensemble, starting from the crystal as relaxed in r²SCAN", "program": "VASP 6.6.1", "settings": {"compare": "elements"}, "run_in": "BEEF-vdW", "as_run": ["Energies in BEEF-vdW, by VASP. Each spread is one standard deviation over its ensemble of functionals, with the structures and densities held.", "The crystal was relaxed again in BEEF-vdW, from its ground state's magnetic order, and its volume grew by 0.2%."], "by_quantity": ["formation energy: BEEF-vdW, with its ensemble's spread"], "in_general": "The crystal, its elements and competing phases are relaxed in BEEF-vdW, which has an ensemble of variants (Wellendorff et al., 2012). All variants are GGAs with the same dispersion, so their spread misses shared errors. Of our 124 nonmagnetic compounds, 65% had a measured enthalpy within one spread. BEEF-vdW's formation enthalpies averaged 0.18 eV per atom too shallow for insulators, 0.12 for carbides, nitrides and borides, and about right for intermetallics. VASP gives the energies, their parts, forces and stresses, and ASE makes the ensemble's members from the parts. Our own scripts step the structures to their minima, take differences between phases, and work out the members' spread and shares."}, "notes": ["Energies in BEEF-vdW, by VASP. Each spread is one standard deviation over its ensemble of functionals, with the structures and densities held.", "It wasn't set against any competing phase.", "All the ensemble's functionals are GGAs, so its spread leaves out what a U or exact exchange would do to d or f electrons with moments. Our 124 test compounds had no moments."], "values": {"formation_energy_in_BEEF-vdW_in_eV_per_atom": 0.017, "spread_of_the_formation_energy_over_BEEF-vdW's_ensemble_in_eV_per_atom": 0.181}, "structure": {"cell": {"a": 6.733, "c": 5.577}, "sites": [["Mn", "4a", 0, 0, 0.25], ["Sn", "8h", 0.1656, 0.6656, 0]], "relaxed_in": "r²SCAN", "starting_structure": "a measured one from the Crystallography Open Database"}, "notes_on_the_results": {"notes": ["The crystal was relaxed again in BEEF-vdW, from its ground state's magnetic order, and its volume grew by 0.2%.", "Formation energy: 0.017 eV per atom, with a spread of 0.181, from α-Mn (space group I-43m, taken as ferrimagnetic, unlike the real metal) and grey Sn (space group Fd-3m)."], "on_the_method": {"uncertainty_of_the_calculation": {"formation energy": "0.18 eV per atom"}}}, "run_times": {"this_calculation": ["VASP, BEEF-vdW single point, 2 runs (24 atoms, spin-polarised): 4.7 min (18 k-points, light settings) and 15 min (100 k-points) on 32 vCPUs (AMD EPYC).", "The learned potential PET-OMat, finite-difference Hessian to precondition DFT's relaxation (24 atoms): 8 s on 4 vCPUs (AMD EPYC).", "VASP, BEEF-vdW relaxation (24 atoms, 75 k-points, spin-polarised, 4 steps): 38 min on 32 vCPUs (AMD EPYC).", "VASP, BEEF-vdW single point with its error ensemble, 2 runs (spin-polarised): 16 min (24 atoms, 100 k-points) and 30 min (29 atoms, 6×6×6 k-mesh) on 32 vCPUs (AMD EPYC).", "VASP, BEEF-vdW single point with its error ensemble (2 atoms, 11×11×11 k-mesh): 30 s on 16 vCPUs (AMD EPYC).", "Together these used 55 vCPU-hours."]}}